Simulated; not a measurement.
{"formula": "Li2YBiS4", "space_group": "P2/m", "property": "effective masses", "method": {"name": "r²SCAN without spin–orbit coupling or phonons, as the bare bands' conductivity masses, averaged over each edge's carriers at 300 K", "program": "The DFT code and BoltzTraP2 26.3.1", "known_error": "Without spin–orbit coupling, masses in compounds of Tl, Pb, Bi, Po or At can be far off, and in our tests on two lead chalcogenides were about four times the measured ones or more."}, "notes": ["A carrier's mass is the harmonic mean over directions.", "The distance to the next band is the least at one k-point, among the states within 0.1 eV of the edge.", "Spin–orbit coupling on its heavy atoms can change the masses markedly.", "Coordinates of k are in the reciprocal axes of the conventional cell.", "The remaining notes are on the crystal's structure and ground state.", "Without spin–orbit coupling, the gap in r²SCAN of a compound of Pb, Bi or Po can be far wider than the real one, as it is in PbTe and Bi₂Te₃.", "With spin–orbit coupling a gap in r²SCAN is usually too narrow, so it needn't be nearer the real one than the gap without."], "structure": {"cell": {"a": 6.647, "b": 3.932, "c": 6.859, "beta": 110.25}, "sites": [["Li", "1a", 0, 0, 0], ["Li", "1f", 0, 0.5, 0.5], ["Y", "1e", 0.5, 0.5, 0], ["Bi", "1g", 0.5, 0, 0.5], ["S", "2m", 0.2487, 0, 0.7541], ["S", "2n", 0.2422, 0.5, 0.2394]], "relaxed_in": "r²SCAN", "starting_structure": "a calculated one from the Alexandria database"}, "values": {"electron_mass_mₑ": 0.45, "electron_masses_by_direction_mₑ": {"along b": 0.22, "along c": 0.49, "normal to the bc plane": 16}, "electron_density_of_states_mass_mₑ": 1.5, "effective_density_of_conduction_states_at_300_K_per_cm3": 4.4e+19, "conduction_bottom_at": "Γ", "distance_to_the_next_conduction_band_eV": 0.06, "hole_mass_mₑ": 0.45, "hole_masses_by_direction_mₑ": {"at 15° from c": 0.22, "at 15° from the normal to the bc plane": 0.83, "along b": 1.1}, "hole_density_of_states_mass_mₑ": 0.57, "effective_density_of_valence_states_at_300_K_per_cm3": 1.1e+19, "valence_top_at": "zone-boundary point k = (0, 0.5, 0)", "distance_to_the_next_valence_band_eV": 0.93}, "ground_state": {"method": "r²SCAN", "program": "dft", "energy_above_hull_meV_per_atom": 3, "magnetic_order": "none"}, "run_times": {"this_property": ["r²SCAN single point with band energies (8 atoms, 54 k-points, bands at 99 k-points): 11 s on 4 vCPUs (AMD EPYC).", "r²SCAN single point with band energies, 4 runs (8 atoms, 54 k-points): from 5 s (bands at 292 k-points) to 8 s (bands at 320 k-points) on 16 vCPUs (AMD EPYC), summing to 27 s.", "BoltzTraP2, band interpolation and Boltzmann transport (8 atoms, 4 bands, 606 irreducible k-points): 6 s on 4 vCPUs (Intel Xeon).", "Together these used 8.3 vCPU-minutes."]}}